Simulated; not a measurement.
{"formula": "PrCrO3", "space_group": "Pnma", "property": "magnetic ground state among collinear orders", "method": {"name": "r²SCAN+U (U = 1 eV on Cr)", "program": "our DFT code", "known_error": "On oxides and halides with a U in our tests, it told rightly whether a magnet has a net moment or is an antiferromagnet in 158 of 184, missed measured ordered moments by 0.3 μB on average, and gave an order to 10 of 11 that really have none. Its competing phases and elements may have used one too. Put on one zero, their energies agreed within 0.13 meV per atom in nine of ten, but about one magnetic run in fifty ended in another state."}, "notes": ["The moments are spins alone, and a site's is that within a sphere whose radius is about 0.4 of its atom's shortest bond.", "Pr is calculated as trivalent, with its 4f electrons held in the core, so their moment and levels are left out. Its PAW file is pslibrary's, regenerated with an added f projector that was set by agreement with VASP.", "Pr's filled 4f level can really lie above the anions' bands, and narrow the gap greatly.", "In our tests on oxides, the gap in r²SCAN with a U missed measured ones by 0.5 eV on average, and was about as often too wide as too narrow."], "caution": "Some of these results are doubtful; see the notes after them.", "values": {"magnetic_order_without_4f_moments": "antiferromagnetic", "kind_of_order_is_decided_in_this_method": true, "net_moment_without_4f_moments_μB_per_formula_unit": 0.0, "site_moments_without_4f_moments_μB": {"Cr": [2.38, -2.38]}, "list_of_orders": [{"order": "the ground state's order (spins opposed in all of the Cr–Cr pairs at 3.89 Å, none at 5.48 Å and none at 5.49 Å)", "energy_meV_per_magnetic_atom": -50}, {"order": "spins opposed in 5/6 of the Cr–Cr pairs at 3.89 Å, none at 5.48 Å and half at 5.49 Å", "energy_meV_per_magnetic_atom": -42}, {"order": "spins opposed in 2/3 of the Cr–Cr pairs at 3.89 Å, none at 5.48 Å and all at 5.49 Å", "energy_meV_per_magnetic_atom": -35}, {"order": "spins opposed in 2/3 of the Cr–Cr pairs at 3.89 Å, all at 5.48 Å and half at 5.49 Å", "energy_meV_per_magnetic_atom": -35}, {"order": "parallel spins", "energy_meV_per_magnetic_atom": 0}]}, "structure": {"cell": {"a": 5.507, "b": 7.748, "c": 5.474}, "sites": [["Pr", "4c", 0.0376, 0.25, 0.4914], ["Cr", "4a", 0, 0, 0], ["O", "4c", 0.4855, 0.25, 0.5748], ["O", "8d", 0.2165, 0.5403, 0.7163]], "relaxed_in": "r²SCAN+U (U = 1 eV on Cr)", "starting_structure": "a calculated one from the Materials Project"}, "measured": ["The measured magnetic order of its Cr atoms is antiferromagnetic, in a G-type pattern, at 10 K, by neutron diffraction, on a powder (Bull et al., Philosophical Transactions of the Royal Society A, 2023).", "The measured ordered moment of its Cr atoms is 2.34 μB, at 10 K, by neutron diffraction, on a powder (Bull et al., Philosophical Transactions of the Royal Society A, 2023).", "A real order can be non-collinear, or repeat over a longer distance than any of the few arrangements that are calculated.", "An ordered moment that is measured by neutrons includes the orbital part, and in an antiferromagnet is lowered by zero-point fluctuations of the spins, while a calculated one is the spin within a sphere."], "ground_state": {"method": "r²SCAN+U", "program": "our DFT code", "energy_above_hull_meV_per_atom": 0}, "notes_on_the_results": {"notes": ["By their coarse meshes of k-points, the list's energies can be several meV off.", "Spins are opposed in all of the Cr–Cr pairs at 3.88 Å and in none at 5.48 Å. The spins form alternating (110) layers, 2.2 Å apart. The pairs that O bridges at over 140° are Cr–O–Cr at 3.88 Å (156°), all opposed.", "This is the lowest state found from 18 collinear starts. The list's distances and energies, per Cr, are from rougher runs with fewer k-points, on the structure relaxed from parallel spins. With the two compared states relaxed and with the full k-points, this state lies 52 meV per Cr below parallel spins. The list leaves out further states, from −34 up."]}}